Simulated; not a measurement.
{"what": "The passage of one In atom through monolayer 1H-MoS₂ with O in place of one S of the upper face.", "series": ["Metals through monolayer 1H-MoS₂ with O in place of one S of the upper face (the metal changes)", "In through openings in monolayer 1H-MoS₂ (the opening changes)", "In through sheets with O in place of one chalcogen of the upper face (the sheet changes)"], "method": "Plane-wave PAW DFT in our DFT code, with a smooth cutoff about 540 eV, Gaussian smearing of 0.01 eV, a dipole correction and a search for lower electronic states at each minimum and top. Structures, and every value that names no other method, are from r²SCAN+rVV10 on Γ alone, at its own lattice constant. The values of HSE06+rVV10, rev-vdW-DF2, RPBE are single points at those structures, and not their own minima or saddles. HSE06's rVV10 has our DFT code's own fitted damping. RPBE has no dispersion. Each value under energies includes the change that r²SCAN+rVV10 gave on a Γ-centred 3×3 k-mesh. The periodic cell is neutral, with one guest, and the sheet free-standing, with no substrate, metal film or field. Energies are static, with no zero-point or thermal terms, and with collinear spin and no spin–orbit coupling.", "search": "The learned potential PET-MAD-S 1.6 proposed the structures: it dropped the atom on up to ten spots of each face (or of one, where they're alike) and put it at 16 random places in the sheet, all within 2.4 Å of the defect's middle, and relaxed 13 ways through, of which 3 had their minima relaxed in DFT. The minima and tops given here were then relaxed in r²SCAN+rVV10, with every atom free and the cell fixed, the tops by a climbing elastic band. The atom was also dropped into the widest channel in r²SCAN+rVV10 itself. The path is the lowest over all those hops, which may be joined through copies by symmetry. Hops that looked far lower than the highest weren't climbed. No path was tried on which the atom stays behind in place of one of the sheet's, so a lower route may exist.", "lab_check": "The barriers are unchecked, as we found no measured one for a metal's passage through a known opening. Against related measurements, mostly on supported sheets or bulk crystals, r²SCAN+rVV10 missed two of our marks. Taking a top under the free atom's energy plus 0.3 eV as passable, it gave 4 of 5 reported outcomes (3 of them inferred with DFT's help), but not the only one that was blocked, Au at bilayer silica. For K on graphene it gave a binding 46% (0.46 eV) stronger, and a height just over 7% lower, than those on graphite, against marks of 25% and 7%. It met our marks on 6 bond lengths in graphene's holes (1.2% off on average; 4 are EXAFS fits of N-doped carbon powders) and on adatoms' sites and magnetism (5 of 6 right, but not Co's site).", "known_errors": "The search can miss a lower path or minimum. A second one, with other random starts and twice the effort, moved 5 of 58 random cases' barriers by over 0.1 eV: one down by 0.4 eV (53%), and four up by 8 to 14%. Another learned potential led DFT to a barrier over 0.1 eV lower in 2 of 27 (by 4 to 5%), and to such a deeper minimum in 1 of 28 (by 7% of its binding). Cells about twice as large moved 10 barriers by 0.05 eV on average (1.5% of their mean, but 45% of the smallest), and their binding energies by up to 7%, though the cases that depend most on the k-mesh weren't among them. In 4 cases VASP, on the same structures, differed by up to 0.02 eV in the barrier (at most 8%) and up to 0.13 eV in the binding energy (29% of that one).", "definitions": "A minimum counts if the guest has pulled none of the sheet's atoms from its place and lies within 3.2 Å of the defect's axis, or else only where no other was found. A landing is the lowest such one that an atom dropped from that side relaxed into, which can lie within the sheet, or at which the proposed paths stopped at over 2.1 Å from the middle on that side, if the way from there has the same top. A barrier is the path's top over that landing, so it leaves out the energy to get away again afterwards. The binding energy is the free atom's and the empty sheet's, less that of the deepest minimum that counts, which needn't lie on the path. A height is over the sheet's middle plane, as that lies about the atom. The solid metal is tetragonal In.", "empty_sheet": {"cell": "Mo27S53O1", "unstrained_lattice_constant_A": 3.172, "faces_are_alike": false, "widest_straight_channel_radius_to_the_nuclei_A": 1.78, "cell_moment_muB": {"r²SCAN+rVV10": 0.0, "HSE06+rVV10": 0.0, "rev-vdW-DF2": 0.0, "RPBE": 0.0}, "highest_filled_and_lowest_empty_level_from_the_upper_vacuum_eV": {"r²SCAN+rVV10": [-6.13, -4.46], "HSE06+rVV10": [-6.46, -4.34]}, "about": "This is the lowest form that was found from starts near the plain cut. One whose atoms have hopped to other sites could be lower.", "largest_move_as_the_opening_relaxed_A": 0.18}, "free_atom_moment_muB": {"r²SCAN+rVV10": 1.0, "HSE06+rVV10": 1.0, "rev-vdW-DF2": 1.0, "RPBE": 1.0}, "energies": {"barrier_from_above_eV": {"r²SCAN+rVV10": 6.87, "HSE06+rVV10": 6.18, "rev-vdW-DF2": 7.01, "RPBE": 7.29}, "barrier_from_below_eV": {"r²SCAN+rVV10": 6.44, "HSE06+rVV10": 5.76, "rev-vdW-DF2": 6.62, "RPBE": 7.06}, "binding_energy_eV": {"r²SCAN+rVV10": 1.86, "HSE06+rVV10": 1.94, "rev-vdW-DF2": 1.67, "RPBE": 0.93}, "top_over_the_free_atom_eV": {"r²SCAN+rVV10": 5.01, "HSE06+rVV10": 4.24, "rev-vdW-DF2": 5.33, "RPBE": 6.36}, "deepest_minimum_over_the_solid_metal_eV": {"r²SCAN+rVV10": 0.79}, "top_over_the_solid_metal_eV": {"r²SCAN+rVV10": 7.66}, "deepest_minimum_over_an_adatom_on_the_perfect_sheet_eV": {"r²SCAN+rVV10": -0.46, "HSE06+rVV10": -0.45, "rev-vdW-DF2": -0.4, "RPBE": -0.26}, "top_over_an_adatom_on_the_perfect_sheet_eV": {"r²SCAN+rVV10": 6.41, "HSE06+rVV10": 5.73, "rev-vdW-DF2": 6.6, "RPBE": 7.03}}, "agreement": {"barrier_from_above": "The 4 functionals span 1.11 eV (16% of r²SCAN+rVV10's value), and agree on the sign.", "binding_energy": "The 4 functionals span 1.01 eV (54% of r²SCAN+rVV10's value), and agree on the sign.", "top_over_the_free_atom": "The 4 functionals span 2.12 eV (42% of r²SCAN+rVV10's value), and agree on the sign."}, "rates": {"about": "log₁₀ of the passages a second of an atom at the upper landing, by Arrhenius's law with an assumed, and not calculated, attempt frequency of 10¹³ per second. It leaves out getting away on the far side, and the atom's leaving by easier ways.", "at_100_C": {"r²SCAN+rVV10": -79.8, "HSE06+rVV10": -70.5, "rev-vdW-DF2": -81.7, "RPBE": -85.5, "spread_in_decades": 15.0}, "at_400_C": {"r²SCAN+rVV10": -38.4, "HSE06+rVV10": -33.3, "rev-vdW-DF2": -39.5, "RPBE": -41.6, "spread_in_decades": 8.3}}, "landing_from_above": {"height_A": 3.28, "nearest_neighbours_A": {"O": [2.27]}, "guest_hirshfeld_moment_muB": 0.0, "guest_bader_charge_e": 0.82, "largest_move_of_a_sheet_atom_A": 0.03, "cell_moment_muB": {"r²SCAN+rVV10": 1.0, "HSE06+rVV10": 1.0, "rev-vdW-DF2": 1.0, "RPBE": 1.0}, "about_the_moments": "On the finer k-mesh r²SCAN+rVV10 gives the cell 0.56 μB, so these moments, and the splitting of any levels, come partly from the coarser one.", "highest_filled_and_lowest_empty_level_from_the_upper_vacuum_eV": {"r²SCAN+rVV10": [-4.2, -4.12], "HSE06+rVV10": [-4.3, -3.99]}}, "landing_from_below": {"height_A": -3.75, "nearest_neighbours_A": {"S": [2.87, 2.87, 2.89]}, "guest_hirshfeld_moment_muB": 0.01, "guest_bader_charge_e": 0.73, "largest_move_of_a_sheet_atom_A": 0.04, "cell_moment_muB": {"r²SCAN+rVV10": 1.0, "HSE06+rVV10": 1.0, "rev-vdW-DF2": 1.0, "RPBE": 1.0}, "about_the_moments": "On the finer k-mesh r²SCAN+rVV10 gives the cell 0.77 μB, so these moments, and the splitting of any levels, come partly from the coarser one.", "highest_filled_and_lowest_empty_level_from_the_upper_vacuum_eV": {"r²SCAN+rVV10": [-4.59, -4.49], "HSE06+rVV10": [-4.74, -4.37]}}, "top_of_the_path": {"height_A": 0.02, "nearest_neighbours_A": {"O": [2.04], "S": [2.43], "Mo": [2.44, 2.65, 2.9, 3.02]}, "guest_hirshfeld_moment_muB": 0.05, "guest_bader_charge_e": 0.9, "sheet_bonds_opened": ["Mo–O from 2.06 to 4.24 Å", "Mo–S from 2.41 to 4.40 Å"], "sheet_bonds_made": ["Mo–S from 4.07 to 2.49 Å", "Mo–S from 4.02 to 2.48 Å"], "largest_move_of_a_sheet_atom_A": 1.7, "cell_moment_muB": {"r²SCAN+rVV10": 1.0, "HSE06+rVV10": 1.0, "rev-vdW-DF2": 1.0, "RPBE": 1.0}, "highest_filled_and_lowest_empty_level_from_the_upper_vacuum_eV": {"r²SCAN+rVV10": [-5.56, -5.05], "HSE06+rVV10": [-5.88, -4.88]}, "energy_of_bending_the_sheet_alone_eV": 7.64}, "path": {"about": "From above to below, in r²SCAN+rVV10, without the finer mesh. Energies count from the landing from above, and the images' include the smearing's entropy.", "steps": [{"minimum_eV": 0.0, "height_A": 3.28, "nearest_neighbours_A": {"O": [2.27]}}, {"hop": "climbed", "top_eV": 6.96, "images_height_A": [3.28, 2.78, 2.17, 0.93, 0.02, -1.01, -1.99, -3.12, -3.75], "images_eV": [0.0, 1.68, 5.76, 6.88, 6.96, 6.87, 6.61, 2.08, 0.44], "images_cell_moment_muB": [1.0, 1.0, 1.0, 1.0, 1.0, 1.0, 1.0, 1.0, 1.0]}, {"minimum_eV": 0.44, "height_A": -3.75, "nearest_neighbours_A": {"S": [2.87, 2.87, 2.89]}}], "crosses_this_far_from_the_axis_A": 1.1, "higher_paths_tops_eV": [7.21, 7.66]}, "structures": {"about": "Cartesian positions in Å, from r²SCAN+rVV10, of the guest and of 24 of the sheet's atoms about its way.", "cell": [[14.276, 8.242, 0.0], [-14.276, 8.242, 0.0], [0.0, 0.0, 17.0]], "empty": ["Mo 3.16 -1.82 -0.02", "Mo 1.52 0.88 -0.08", "S 3.10 0.01 1.53", "S 3.17 0.01 -1.58", "S -4.75 2.74 1.57", "Mo -1.52 0.88 -0.08", "O 0.00 0.00 1.00", "S 0.00 0.00 -1.73", "Mo -3.17 3.65 0.00", "S -1.55 2.68 1.53", "S -1.60 2.74 -1.58", "Mo 0.00 3.64 -0.02", "S 1.55 2.68 1.53", "S 1.60 2.74 -1.58", "Mo 3.17 3.65 0.00", "Mo -3.16 -1.82 -0.02", "S -1.54 -2.68 1.53", "S -1.57 -2.75 -1.58", "Mo 0.00 -1.75 -0.08", "S 1.54 -2.68 1.53", "S 1.57 -2.75 -1.58", "Mo -4.74 0.92 0.00", "S -3.10 0.01 1.53", "S -3.17 0.01 -1.58"], "landing_from_above": ["In -0.51 0.30 3.21", "Mo 3.16 -1.82 -0.03", "Mo 1.55 0.89 -0.08", "S 3.10 0.00 1.52", "S 3.18 0.01 -1.59", "S -4.76 2.75 1.57", "Mo -1.54 0.89 -0.09", "O 0.00 0.00 1.01", "S 0.00 0.00 -1.71", "Mo -3.18 3.65 0.01", "S -1.55 2.69 1.53", "S -1.60 2.75 -1.58", "Mo 0.01 3.65 -0.02", "S 1.56 2.68 1.53", "S 1.60 2.75 -1.58", "Mo 3.17 3.65 0.01", "Mo -3.15 -1.83 -0.02", "S -1.55 -2.69 1.53", "S -1.58 -2.76 -1.58", "Mo 0.00 -1.78 -0.08", "S 1.55 -2.69 1.52", "S 1.58 -2.76 -1.59", "Mo -4.75 0.93 0.01", "S -3.11 0.00 1.53", "S -3.18 0.01 -1.58"], "landing_from_below": ["In -1.72 0.99 -3.82", "Mo 3.15 -1.82 -0.03", "Mo 1.54 0.89 -0.09", "S 3.10 0.01 1.52", "S 3.19 0.01 -1.58", "S -4.75 2.74 1.56", "Mo -1.51 0.87 -0.09", "O 0.01 -0.01 0.96", "S 0.03 -0.02 -1.75", "Mo -3.19 3.66 0.00", "S -1.56 2.68 1.50", "S -1.60 2.77 -1.57", "Mo 0.02 3.65 -0.03", "S 1.56 2.68 1.52", "S 1.61 2.75 -1.59", "Mo 3.17 3.65 0.00", "Mo -3.15 -1.84 -0.03", "S -1.54 -2.69 1.52", "S -1.57 -2.77 -1.59", "Mo 0.00 -1.78 -0.09", "S 1.54 -2.69 1.52", "S 1.58 -2.77 -1.58", "Mo -4.76 0.93 0.00", "S -3.10 0.01 1.50", "S -3.20 0.00 -1.57"], "top_of_the_path": ["In -0.75 0.79 -0.02", "Mo 3.32 -1.90 -0.07", "Mo 1.89 0.77 -0.12", "S 3.34 -0.10 1.53", "S 3.44 -0.08 -1.67", "S -4.71 2.70 1.54", "Mo -3.02 1.69 0.03", "O 0.57 -0.31 1.08", "S 0.46 -0.24 -1.86", "Mo -3.17 4.13 0.03", "S -1.67 2.99 1.60", "S -1.69 3.00 -1.57", "Mo 0.04 3.70 0.00", "S 1.60 2.61 1.50", "S 1.62 2.72 -1.58", "Mo 3.17 3.60 -0.01", "Mo -3.24 -1.86 0.01", "S -1.47 -2.61 1.49", "S -1.55 -2.68 -1.55", "Mo 0.26 -1.93 -0.11", "S 1.73 -2.80 1.52", "S 1.76 -2.89 -1.65", "Mo -5.21 0.65 0.03", "S -3.46 -0.08 1.60", "S -3.47 -0.07 -1.56"]}, "run_times": ["relaxation with r²SCAN+rVV10 in our DFT code (3 atoms): 6 s on 8 vCPUs (AMD EPYC).", "starting structures, relaxed by the learned potential PET-MAD-S 1.6 (81 atoms): 47 s on 4 vCPUs (AMD EPYC).", "r²SCAN+rVV10 relaxations in our DFT code, with searches for lower electronic states, 10 runs (81 to 82 atoms): 110 to 906 s each on 16 vCPUs (AMD EPYC, Intel Xeon).", "a search for resting places and paths, by the learned potential PET-MAD-S 1.6 (82 atoms): 1,205 s on 8 vCPUs (AMD EPYC).", "r²SCAN+rVV10 climbing elastic band in our DFT code, with a search for lower electronic states at its top, 3 runs (82 atoms): 1,422 to 1,855 s each on 16 vCPUs (AMD EPYC).", "single points in our DFT code, with searches for lower electronic states, by r²SCAN+rVV10, rev-vdW-DF2, RPBE, 5 runs (1 to 82 atoms): 495 to 1,744 s each on 16 vCPUs (AMD EPYC).", "HSE06+rVV10 single point in our DFT code, started from r²SCAN+rVV10's, with searches for lower electronic states, 5 runs (1 to 82 atoms): 26 to 96 s each on one H200.", "single points in our DFT code, with searches for lower electronic states, by r²SCAN+rVV10 (81 atoms): 213 s on 16 vCPUs (AMD EPYC).", "r²SCAN+rVV10 relaxation of the solid metal in our DFT code (1 atoms): 36 s on 8 vCPUs (Intel Xeon)."]}